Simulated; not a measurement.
{"formula": "Ca4MgRh", "space_group": "C2/c", "property": "orbital make-up of the electronic states", "method": {"name": "r²SCAN, with Löwdin's projections of the states", "program": "our DFT code", "known_error": "In our tests on 61 crystals, our DFT code and VASP agreed within 0.05 eV on a centre and 1 point on a share nine times in ten, but another choice of orbitals often changes a share by 10 to 60% of itself, and typically moves a centre by 0.1 eV, or by 0.3 for an early metal's d and 0.7 for a metal's p."}, "notes": ["Our DFT code projects the states on free atoms' orbitals, made orthogonal by Löwdin's method, and our own script averages over energy, so counts and shares are approximate.", "A shell's centre is the mean energy of the middle 80% of its filled states, over all its element's atoms, and its marks are the means around their 10% and 90% points. Its count includes its share of the bonds, so a formally empty shell has one too.", "Energies are from the Fermi level, and states are counted down to −12 eV. A shell may have gaps between its marks, so its centre is a mean and needn't be a level. Weight in a distant band can pull a mark far out, and the centre too.", "Densities of states are of both spins, and are converged to about 5%, except beside narrow peaks and in dips. Those at the Fermi level are averaged over about 0.1 eV, so beside a steep edge they take in its tail.", "The empty d shell of Ca is projected on for the shares, and not for the counts.", "The d shell of Ca is wide enough to take in part of the neighbours' states, so its weight at the Fermi level can be too high."], "caution": "Some of these results are doubtful; see the notes after them.", "structure": {"cell": {"a": 9.296, "b": 13.614, "c": 6.317, "beta": 109.39}, "sites": [["Ca", "8f", 0.1049, 0.1632, 0.0543], ["Ca", "8f", 0.2255, 0.4211, 0.3679], ["Mg", "4e", 0, 0.6252, 0.25], ["Rh", "4e", 0, 0.0006, 0.25]], "relaxed_in": "r²SCAN", "starting_structure": "a calculated one from the Alexandria database"}, "values": {"filled_shells": {"Rh 4d": {"electrons_per_atom": 9.0, "centre_eV": -1.94, "lower_mark_eV": -2.5, "upper_mark_eV": -1.1}}, "states_at_the_fermi_level_per_eV_per_atom": 0.64, "mean_states_per_eV_per_atom_in_ranges_from_the_fermi_level": {"−1.5 to 0 eV": 0.7, "−0.3 to 0 eV": 0.6, "0 to 0.3 eV": 0.6, "0 to 1.5 eV": 0.84}, "shares_at_the_fermi_level_percent": {"Ca 3d": 52, "Rh 4d": 5, "the rest": 43}, "states_at_the_fermi_level_per_eV_per_atom_of_its_element": {"Ca 3d": 0.5, "Rh 4d": 0.2}}, "ground_state": {"method": "r²SCAN", "program": "our DFT code", "energy_above_hull_meV_per_atom": 29, "magnetic_order": "none"}, "notes_on_the_results": {"notes": ["Within 1.5 eV of the Fermi level the density of states, per eV and atom and averaged over about 0.1 eV, is highest (1.09) at +1.10 eV. Within 1.5 eV of the Fermi level it is lowest (0.57) at −0.80 eV.", "The rest of the states lies in shells that aren't named, such as most elements' outer s, or in no orbital, as between the atoms. At the Fermi level it is so large that the named shells are a poor description. Most metals' empty p shells aren't projected on, so their neighbours' counts and shares take in part of that weight."]}, "run_times": {"this_property": ["Our DFT code, r²SCAN single point with density of states, 2 runs (12 atoms, 150 k-points, 891-point k-mesh for the density of states): 51 to 61 s each on 16 vCPUs (AMD EPYC).", "Of these, the runs added for the analysis of the shells (methods run: r²SCAN) used 14 vCPU-minutes.", "Of these, the runs added for the analysis of the Fermi level (methods run: r²SCAN) used 16 vCPU-minutes.", "A calculation may also rest on runs that weren't added for it."]}}